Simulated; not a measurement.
{"formula": "Ti4CN", "space_group": "P2_1/c", "property": "Bader charges", "method": {"name": "r²SCAN, with Bader's analysis of the density", "program": "our DFT code", "known_error": "In our tests on over 100 crystals, our DFT code's and VASP's mean charges of an element differed by 0.01 e in the median, and by about 0.3 e at most, in perchlorates, where our DFT code's match a calculation with all the electrons."}, "notes": ["Sites are numbered by element in the order of the structure's list, and are given only where an element's atoms differ by 0.05 e or more.", "A Bader charge is not an oxidation state: in a salt it's usually smaller, and in an alloy it also counts how the atoms share the space.", "Our own script averages the atoms' charges, and gives any maximum of the density on a bond between two like atoms of a non-metal or metalloid to those atoms.", "Electrons between the atoms, as in an electride, count as an atom's unless the density has a maximum there."], "structure": {"cell": {"a": 5.85, "b": 4.971, "c": 5.851, "beta": 116.53}, "sites": [["Ti", "4e", 0.1537, 0.2013, 0.3551], ["Ti", "4e", 0.3562, 0.7019, 0.6529], ["C", "2a", 0, 0, 0], ["N", "2d", 0.5, 0, 0.5]], "relaxed_in": "r²SCAN", "starting_structure": "a calculated one from the Alexandria database"}, "values": {"mean_charges_e": {"Ti": 1.11, "C": -2.42, "N": -2.04}, "charges_of_unlike_sites_e": {"Ti1": 1.17, "Ti2": 1.06}, "mean_basin_volumes_Å3": {"Ti": 12.3, "C": 14.9, "N": 12.1}}, "ground_state": {"method": "r²SCAN", "program": "our DFT code", "energy_above_hull_meV_per_atom": 0, "magnetic_order": "none"}, "run_times": {"this_property": ["Our DFT code, r²SCAN single point with Bader charges (12 atoms, 576 k-points): 15 s on 16 vCPUs (AMD EPYC)."]}}